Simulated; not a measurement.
{"formula": "Sr3Rh2Ge7", "space_group": "Cmmm", "property": "Bader charges", "method": {"name": "r²SCAN, with Bader's analysis of the density", "program": "our DFT code", "known_error": "In our tests on over 100 crystals, our DFT code's and VASP's mean charges of an element differed by 0.01 e in the median, and by about 0.3 e at most, in perchlorates, where our DFT code's match a calculation with all the electrons."}, "notes": ["Sites are numbered by element in the order of the structure's list, and are given only where an element's atoms differ by 0.05 e or more.", "A Bader charge is not an oxidation state: in a salt it's usually smaller, and in an alloy it also counts how the atoms share the space.", "Our own script averages the atoms' charges, and gives any maximum of the density on a bond between two like atoms of a non-metal or metalloid to those atoms.", "Electrons between the atoms, as in an electride, count as an atom's unless the density has a maximum there."], "structure": {"cell": {"a": 4.341, "b": 26.275, "c": 4.522}, "sites": [["Sr", "2a", 0, 0, 0], ["Sr", "4j", 0, 0.3177, 0.5], ["Rh", "4i", 0, 0.1276, 0], ["Ge", "2c", 0.5, 0, 0.5], ["Ge", "4i", 0, 0.2213, 0], ["Ge", "4i", 0, 0.4148, 0], ["Ge", "4j", 0, 0.0855, 0.5]], "relaxed_in": "r²SCAN", "starting_structure": "a calculated one from the Alexandria database"}, "values": {"mean_charges_e": {"Sr": 1.35, "Rh": -0.88, "Ge": -0.33}, "charges_of_unlike_sites_e": {"Sr1": 1.28, "Sr2": 1.39, "Ge1": -0.4, "Ge2": -0.65, "Ge3": -0.11, "Ge4": -0.19}, "mean_basin_volumes_Å3": {"Sr": 18.0, "Rh": 21.7, "Ge": 22.9}}, "ground_state": {"method": "r²SCAN", "program": "our DFT code", "energy_above_hull_meV_per_atom": 132, "magnetic_order": "none"}, "run_times": {"this_property": ["Our DFT code, r²SCAN single point with Bader charges (12 atoms, 432 k-points): 19 s on 16 vCPUs (Intel Xeon)."]}}